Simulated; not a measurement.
{"formula": "Ca2AgAu4Sn3", "space_group": "P-4m2", "property": "orbital make-up of the electronic states", "method": {"name": "r²SCAN, with Löwdin's projections of the states", "program": "our DFT code", "known_error": "In our tests on 61 crystals, our DFT code and VASP agreed within 0.05 eV on a centre and 1 point on a share nine times in ten, but another choice of orbitals often changes a share by 10 to 60% of itself, and typically moves a centre by 0.1 eV, or by 0.3 for an early metal's d and 0.7 for a metal's p."}, "notes": ["Our DFT code projects the states on free atoms' orbitals, made orthogonal by Löwdin's method, and our own script averages over energy, so counts and shares are approximate.", "A shell's centre is the mean energy of the middle 80% of its filled states, over all its element's atoms, and its marks are the means around their 10% and 90% points. Its count includes its share of the bonds, so a formally empty shell has one too.", "Energies are from the Fermi level, and states are counted down to −12 eV, or −17 for Sn 5s and Sn 5p. A shell may have gaps between its marks, so its centre is a mean and needn't be a level. Weight in a distant band can pull a mark far out, and the centre too.", "Densities of states are of both spins, and are converged to about 5%, except beside narrow peaks and in dips. Those at the Fermi level are averaged over about 0.1 eV, so beside a steep edge they take in its tail.", "The rest of the states lies in shells that aren't named, such as most elements' outer s, or in no orbital, as between the atoms. Most metals' empty p shells aren't projected on, so their neighbours' counts and shares take in part of that weight.", "The empty d shell of Ca is projected on for the shares, and not for the counts.", "The d shell of Ca is wide enough to take in part of the neighbours' states, so its weight at the Fermi level can be too high.", "These states are calculated without spin–orbit coupling, which would split Au 5d and Sn 5p."], "structure": {"cell": {"a": 4.573, "c": 11.291}, "sites": [["Ca", "2g", 0, 0.5, 0.2538], ["Ag", "1a", 0, 0, 0], ["Au", "1c", 0.5, 0.5, 0.5], ["Au", "1d", 0, 0, 0.5], ["Au", "2g", 0, 0.5, 0.8645], ["Sn", "1b", 0.5, 0.5, 0], ["Sn", "2g", 0, 0.5, 0.6332]], "relaxed_in": "r²SCAN", "starting_structure": "a calculated one from the Alexandria database"}, "values": {"filled_shells": {"Ag 4d": {"electrons_per_atom": 9.9, "centre_eV": -4.67, "lower_mark_eV": -5.9, "upper_mark_eV": -3.4}, "Au 5d": {"electrons_per_atom": 9.7, "centre_eV": -4.99, "lower_mark_eV": -6.0, "upper_mark_eV": -3.5}, "Sn 5s": {"electrons_per_atom": 1.6, "centre_eV": -7.63, "lower_mark_eV": -9.6, "upper_mark_eV": -2.1}, "Sn 5p": {"electrons_per_atom": 3.3, "centre_eV": -3.07, "lower_mark_eV": -6.2, "upper_mark_eV": -0.5}}, "states_at_the_fermi_level_per_eV_per_atom": 0.37, "mean_states_per_eV_per_atom_in_ranges_from_the_fermi_level": {"−1.5 to 0 eV": 0.4, "−0.3 to 0 eV": 0.39, "0 to 0.3 eV": 0.35, "0 to 1.5 eV": 0.33}, "shares_at_the_fermi_level_percent": {"Sn 5p": 47, "Ca 3d": 18, "Au 5d": 11, "Sn 5s": 4, "Ag 4d": 2, "the rest": 19}, "states_at_the_fermi_level_per_eV_per_atom_of_its_element": {"Ca 3d": 0.34, "Ag 4d": 0.059, "Au 5d": 0.1, "Sn 5s": 0.049, "Sn 5p": 0.58}}, "ground_state": {"method": "r²SCAN", "program": "our DFT code", "energy_above_hull_meV_per_atom": 53, "magnetic_order": "none"}, "notes_on_the_results": {"notes": ["Within 1.5 eV of the Fermi level the density of states, per eV and atom and averaged over about 0.1 eV, is highest (0.43) at −0.30 eV. Within 1.5 eV of the Fermi level it is lowest (0.26) at +1.10 eV."]}, "run_times": {"this_property": ["Our DFT code, r²SCAN single point with density of states, 2 runs (10 atoms, 256 k-points, 1,176-point k-mesh for the density of states): 33 to 40 s each on 16 vCPUs (AMD EPYC).", "Of these, the runs added for the analysis of the shells (methods run: r²SCAN) used 8.8 vCPU-minutes.", "Of these, the runs added for the analysis of the Fermi level (methods run: r²SCAN) used 11 vCPU-minutes.", "A calculation may also rest on runs that weren't added for it."]}}